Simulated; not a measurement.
{"formula": "Sc(TeO3)Cl", "space_group": "Pnma", "property": "electric field gradients and quadrupole couplings", "method": {"name": "r²SCAN", "program": "dft", "known_error": "In our tests on 74 crystals, 83 quadrupole couplings of various elements lay typically 10% from the measured ones, and within 25% four times in five, though small ones can be far off."}, "notes": ["The gradients are for atoms at rest. Vzz is the tensor's principal value of largest size. A coupling is the size of eQVzz/h, for the isotope's tabulated quadrupole moment Q (Stone, IAEA, INDC(NDS)-0833, 2021). A site's number counts its element's sites in the structure's order.", "Spin–orbit coupling is left out, which can move the gradients at and beside Te. In our tests it moved some heavy elements' by next to nothing, and Bi's in Bi₂Se₃ by over half.", "The remaining notes are on the crystal's structure and ground state.", "The gap in r²SCAN is typically 20 to 30% too narrow, by our tests."], "structure": {"cell": {"a": 7.297, "b": 6.53, "c": 8.728}, "sites": [["Sc", "4c", 0.082, 0.25, 0.032], ["Te", "4c", 0.1836, 0.25, 0.6341], ["Cl", "4c", 0.4209, 0.25, 0.1958], ["O", "4c", 0.2378, 0.25, 0.8412], ["O", "8d", 0.1359, 0.5605, 0.0707]], "relaxed_in": "r²SCAN", "starting_structure": "a guess, made by putting other elements into another crystal's structure, and relaxing or resizing it with learned potentials"}, "values": {"sites": {"Sc": {"Vzz_1e21_V_per_m2": -4.91, "asymmetry": 0.65, "isotope": "45Sc", "quadrupole_coupling_size_MHz": 26.1, "highest_NQR_line_MHz": 5.35}, "Te": {"Vzz_1e21_V_per_m2": -46.8, "asymmetry": 0.32}, "Cl": {"Vzz_1e21_V_per_m2": 4.55, "asymmetry": 0.29, "Vzz_axis": "towards a neighbouring Sc", "isotope": "35Cl", "quadrupole_coupling_size_MHz": 8.99, "highest_NQR_line_MHz": 4.55}, "O1": {"Vzz_1e21_V_per_m2": 10.2, "asymmetry": 0.01, "isotope": "17O", "quadrupole_coupling_size_MHz": 6.29, "highest_NQR_line_MHz": 1.89}, "O2": {"Vzz_1e21_V_per_m2": 9.87, "asymmetry": 0.17, "isotope": "17O", "quadrupole_coupling_size_MHz": 6.11, "highest_NQR_line_MHz": 1.82}}}, "ground_state": {"method": "r²SCAN", "program": "dft", "energy_above_hull_meV_per_atom": 0, "magnetic_order": "none"}, "notes_on_the_results": {"notes": ["By Löwdin's projections, Cl's p orbital along the axis of Vzz holds 1.81 electrons, and the two across it 1.90 each on average. These counts move charge from anions to cations, so they compare only between sites with like neighbours, and to about 0.03 electron. In our tests an imbalance of under 0.2 electron followed the gradient poorly."]}, "run_times": {"this_property": ["r²SCAN single point with electric field gradients (24 atoms, 96 k-points): 13 s on 16 vCPUs (Intel Xeon).", "r²SCAN single point (24 atoms, 96 k-points): 23 s on 16 vCPUs (Intel Xeon).", "Together these used 9.6 vCPU-minutes."]}}